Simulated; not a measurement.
{"material": "amorphous SiO₂/largely crystalline HfO₂ with an oxide layer of 75% Pr and 25% P", "family": "dipole layers between amorphous silica and largely crystalline hafnia", "design": {"dopant": "Pr", "codopant": "P", "share": 25}, "added_cations_1e14_per_cm2": {"P": 1.81, "Pr": 5.44}, "method": "Learned potentials made this structure. NEP89 quenched the two films, and PET-MAD relaxed them, and then, with every mass set to 25 u, melted the middle of the stack at 5000 K, held it at 3200 K for 4.5 ps, cooled it to 1400 K in 9 ps and then to 100 K, and relaxed it. r²SCAN in our DFT code at 500 eV (PAW, Γ point, dipole correction) then relaxed it for up to 12 steps, towards 0.12 eV/Å. Atoms tagged 0 stayed where the potentials put them, and those tagged 2 moved as one body. The undoped stacks' and crystalline oxides' values were calculated beforehand in our DFT code, with the same PAW files. A threshold shift is the vacuum step of a blank, which is the same stack with a layer of HfO₂, less this stack's. The learned potential is poor for open 4f shells, so it melted La in place of Pr, and only the DFT relaxation tells the two apart. There Pr is trivalent, with its 4f electrons held in the core, so their levels are left out of the gap. In trials with P alone, no chain of bonds joined the silica to the hafnia in 3 of 16 cells. The shift of such a cell is that of two separate faces with the oxide between them, and not of a bonded gate stack.", "check_against_measurements": "This method missed its check: for six elements, differences between mean shifts were 0.32 V off, where 0.25 was allowed and predicting no change gives 0.44. That supports a large change's direction, and not its size. The other quantities are unchecked. No measured shift was compared for P. No measured shift was compared for Pr.", "limits": "There is no silicon channel, gate metal or fixed charge, and the layer was put at the interface by hand. The potentials have no explicit long-range electrostatics. PET-MAD's energies favour large dipoles more than r²SCAN's do, so it probably exaggerates differences between layers. The slab's free faces can set its gap. The melt's height is fixed by an assumed volume for each oxide, which the added thickness mostly repeats.", "note": "This is one small glass. Its step scatters from glass to glass by 0.6 to 1.2 V, depending on the layer, so only the mean of many is a prediction. A state's shares are as our DFT code divides it among the atoms, and another division would give other shares.", "caution": "Some of these results are doubtful; see the notes after them.", "zero_of_the_shifts": "The blank only adds HfO₂ to HfO₂, which should shift nothing, yet its vacuum step lies 0.26 ± 0.05 V from that of the stack with no layer, for an unknown cause. So the zero of these shifts is unsure by about that much, and those from the blank were mostly more negative than the measured ones.", "threshold_shift_of_all_cells_V": {"mean": -0.484, "standard_error": 0.085, "cells": 127, "mean_from_the_stack_with_no_layer": -0.223}, "r2SCAN": {"vacuum_step_hafnia_less_silica_eV": -1.182, "slab_gap_eV": 4.078, "highest_filled_state_shares": {"O": 0.96, "Si": 0.0, "Hf": 0.04, "Pr": 0.0, "P": 0.0}, "lowest_empty_state_shares": {"O": 0.47, "Si": 0.0, "Hf": 0.51, "Pr": 0.01, "P": 0.01}, "threshold_shift_V": -0.241, "largest_force_left_eV_per_angstrom": 0.088, "dopants": {"P": {"effective_coordination_number": 3.8, "oxygen_bond_angstrom": 1.533, "share_of_its_oxygens_on_Si": 0.0, "share_of_its_oxygens_on_Hf": 0.29}, "Pr": {"effective_coordination_number": 5.07, "oxygen_bond_angstrom": 2.399, "share_of_its_oxygens_on_Si": 0.33, "share_of_its_oxygens_on_Hf": 0.42}}, "Si_O_Si_bridges": 44, "oxygens_on_one_Si": 8, "O_O_bonds": 0}, "structure_from_the_learned_potentials": {"cell_angstrom": [10.5, 10.5, 30.0], "elements": "O O Si O O O O O O Si Si O Si Si Si O O O Si O O O Si O O O Si Si O O Si O O O Si O Si O O Si O O O O O Si O Si O Si Si O O Si Si Si O O O O O Si O O O O Si Si O O O O Hf Hf O Hf O O Hf O Hf O O Hf Hf O Hf O Hf O O O O O O Hf O O O O O Hf O Hf O O Hf Hf O O Hf O O O O O O O O O Hf O O O O Hf O O Hf Hf Hf O O Hf O Hf Hf O O O O O Hf O O Pr O O O O O O O Pr P Pr Pr O Pr O O O P Pr O O", "tags": "1000010001111101010001000001111010010001110111011001110010010001001010101112121211112221212222111111221111212121222121221211221211112222222211221111111111111111111111", "positions_angstrom": [[5.23, 4.507, 10.3], [2.27, 1.735, 8.534], [4.449, 5.534, 6.337], [8.019, 7.15, 5.344], [8.524, 3.012, 6.569], [0.247, 4.759, 10.682], [5.318, 6.712, 5.596], [0.569, 9.319, 8.784], [6.514, 10.289, 7.834], [2.983, 0.772, 9.682], [2.684, 7.778, 11.916], [5.736, 8.79, 9.82], [0.447, 0.887, 11.388], [10.303, 8.499, 11.626], [6.81, 8.898, 8.652], [3.332, 5.468, 15.155], [5.598, 1.404, 5.971], [8.318, 9.032, 9.26], [6.651, 0.181, 6.236], [6.735, 7.722, 7.542], [9.37, 0.597, 7.988], [1.343, 8.626, 12.203], [8.494, 4.187, 7.681], [1.124, 5.967, 8.46], [9.398, 8.479, 7.035], [2.342, 7.92, 7.313], [1.857, 1.486, 6.947], [9.824, 3.451, 10.305], [4.476, 0.748, 10.379], [3.214, 7.368, 13.389], [7.701, 2.843, 12.645], [7.057, 4.287, 8.382], [4.52, 5.259, 12.789], [2.818, 5.676, 6.243], [5.484, 4.293, 8.726], [0.453, 1.324, 12.931], [4.62, 2.615, 6.469], [8.17, 0.663, 5.8], [8.886, 5.684, 7.265], [5.023, 9.76, 10.887], [9.272, 8.037, 12.715], [6.928, 5.845, 12.032], [1.88, 10.378, 6.715], [3.78, 8.894, 11.47], [0.14, 2.079, 10.387], [0.897, 6.144, 10.083], [4.791, 5.529, 7.932], [4.195, 6.237, 14.039], [6.066, 10.056, 12.062], [1.972, 9.331, 7.948], [1.638, 6.504, 6.993], [8.508, 3.125, 11.221], [10.062, 10.056, 11.136], [5.754, 4.785, 11.832], [9.27, 1.555, 6.665], [6.573, 7.714, 5.922], [10.384, 7.363, 10.435], [0.367, 1.914, 6.388], [4.869, 4.063, 5.737], [7.546, 1.283, 13.286], [4.868, 2.918, 8.071], [9.285, 6.987, 6.383], [3.149, 9.836, 8.94], [6.183, 3.307, 12.399], [9.59, 3.572, 8.709], [6.321, 9.27, 5.45], [6.482, 0.009, 13.565], [9.541, 9.507, 8.291], [2.053, 0.664, 11.026], [3.066, 2.214, 6.149], [2.308, 6.58, 10.861], [0.346, 6.641, 5.992], [4.924, 2.26, 20.601], [8.825, 4.112, 20.579], [10.262, 7.45, 18.913], [3.171, 0.69, 23.119], [1.857, 8.557, 19.955], [8.421, 9.781, 22.64], [3.533, 9.835, 19.558], [6.67, 7.376, 24.653], [8.29, 0.627, 20.385], [9.984, 6.034, 21.008], [5.31, 3.927, 19.562], [2.861, 1.376, 17.487], [10.17, 5.937, 23.13], [3.167, 4.563, 24.603], [8.424, 3.272, 24.226], [0.027, 3.306, 20.626], [4.922, 8.524, 24.224], [6.92, 6.076, 20.947], [1.422, 7.053, 22.837], [4.919, 1.808, 22.833], [4.921, 7.055, 22.835], [3.169, 9.813, 24.587], [3.767, 3.264, 17.019], [8.349, 7.11, 19.786], [7.079, 10.263, 17.341], [10.284, 0.586, 20.868], [3.633, 9.902, 17.473], [8.66, 9.117, 19.928], [10.169, 7.375, 24.653], [3.171, 5.936, 23.13], [1.809, 2.8, 18.528], [1.486, 2.007, 20.407], [3.024, 2.72, 13.633], [4.887, 8.501, 19.893], [6.67, 5.94, 23.127], [3.286, 4.298, 18.828], [10.175, 2.123, 24.646], [3.101, 3.251, 20.639], [8.421, 8.527, 24.225], [0.713, 4.075, 15.58], [8.426, 4.532, 22.647], [1.425, 1.807, 22.828], [1.416, 9.779, 22.639], [4.436, 1.258, 18.957], [6.673, 9.819, 24.596], [1.675, 0.425, 18.991], [4.926, 9.78, 22.641], [10.176, 4.565, 24.604], [0.152, 9.48, 19.186], [3.171, 2.12, 24.653], [3.25, 6.082, 20.802], [6.427, 0.787, 21.033], [4.916, 4.529, 22.647], [4.92, 3.272, 24.228], [7.912, 2.534, 19.881], [6.671, 4.566, 24.598], [2.636, 3.623, 15.272], [5.132, 6.59, 19.993], [1.327, 6.613, 20.262], [0.585, 9.336, 17.223], [8.419, 7.056, 22.836], [10.173, 0.688, 23.12], [6.671, 2.126, 24.649], [1.421, 8.523, 24.224], [6.671, 0.69, 23.121], [3.173, 7.373, 24.656], [10.17, 9.817, 24.595], [8.422, 1.807, 22.833], [5.455, 6.941, 14.804], [6.824, 7.04, 18.534], [1.424, 3.272, 24.226], [1.421, 4.528, 22.645], [7.105, 9.27, 14.416], [9.939, 2.217, 14.831], [1.99, 1.556, 15.748], [5.083, 0.248, 14.433], [4.454, 5.919, 18.242], [1.633, 5.51, 18.678], [8.177, 5.574, 16.069], [8.147, 1.991, 16.617], [9.77, 7.889, 15.687], [5.476, 8.977, 16.147], [10.426, 9.246, 15.843], [10.255, 5.792, 16.935], [6.634, 4.859, 17.459], [9.208, 0.546, 18.394], [2.733, 0.555, 13.617], [8.56, 3.613, 13.763], [0.806, 9.741, 14.758], [8.676, 5.165, 18.851], [8.322, 0.578, 17.111], [7.838, 6.848, 13.88], [3.221, 0.748, 21.05], [9.244, 10.41, 15.96]]}, "structure_after_r2SCAN": {"cell_angstrom": [10.5, 10.5, 30.0], "elements": "O O Si O O O O O O Si Si O Si Si Si O O O Si O O O Si O O O Si Si O O Si O O O Si O Si O O Si O O O O O Si O Si O Si Si O O Si Si Si O O O O O Si O O O O Si Si O O O O Hf Hf O Hf O O Hf O Hf O O Hf Hf O Hf O Hf O O O O O O Hf O O O O O Hf O Hf O O Hf Hf O O Hf O O O O O O O O O Hf O O O O Hf O O Hf Hf Hf O O Hf O Hf Hf O O O O O Hf O O Pr O O O O O O O Pr P Pr Pr O Pr O O O P Pr O O", "tags": "1000010001111101010001000001111010010001110111011001110010010001001010101112121211112221212222111111221111212121222121221211221211112222222211221111111111111111111111", "positions_angstrom": [[5.255, 4.479, 10.297], [2.27, 1.735, 8.534], [4.449, 5.534, 6.337], [8.019, 7.15, 5.344], [8.524, 3.012, 6.569], [0.225, 4.81, 10.69], [5.318, 6.712, 5.596], [0.569, 9.319, 8.784], [6.514, 10.289, 7.834], [3.002, 0.776, 9.67], [2.696, 7.797, 11.9], [5.714, 8.773, 9.8], [0.476, 0.898, 11.384], [10.326, 8.545, 11.565], [6.81, 8.898, 8.652], [3.5, 5.416, 15.119], [5.598, 1.404, 5.971], [8.315, 9.035, 9.259], [6.651, 0.181, 6.236], [6.735, 7.722, 7.542], [9.37, 0.597, 7.988], [1.38, 8.695, 12.09], [8.494, 4.187, 7.681], [1.124, 5.967, 8.46], [9.398, 8.479, 7.035], [2.342, 7.92, 7.313], [1.857, 1.486, 6.947], [9.824, 3.489, 10.306], [4.496, 0.751, 10.359], [3.142, 7.339, 13.386], [7.736, 2.872, 12.62], [7.057, 4.287, 8.382], [4.563, 5.353, 12.692], [2.818, 5.676, 6.243], [5.484, 4.293, 8.726], [0.522, 1.232, 12.947], [4.62, 2.615, 6.469], [8.17, 0.663, 5.8], [8.886, 5.684, 7.265], [5.052, 9.771, 10.872], [9.347, 8.068, 12.68], [7.009, 5.841, 11.962], [1.88, 10.378, 6.715], [3.833, 8.925, 11.542], [0.181, 2.15, 10.457], [0.898, 6.174, 10.074], [4.791, 5.529, 7.932], [4.236, 6.272, 13.979], [6.145, 10.099, 11.988], [1.972, 9.331, 7.948], [1.638, 6.504, 6.993], [8.481, 3.149, 11.167], [10.059, 10.102, 11.076], [5.808, 4.81, 11.804], [9.27, 1.555, 6.665], [6.573, 7.714, 5.922], [10.387, 7.4, 10.38], [0.367, 1.914, 6.388], [4.869, 4.063, 5.737], [7.597, 1.314, 13.248], [4.868, 2.918, 8.071], [9.285, 6.987, 6.383], [3.149, 9.836, 8.94], [6.212, 3.356, 12.45], [9.59, 3.572, 8.709], [6.321, 9.27, 5.45], [6.58, 0.013, 13.496], [9.541, 9.507, 8.291], [2.081, 0.676, 11.014], [3.066, 2.214, 6.149], [2.316, 6.61, 10.834], [0.346, 6.641, 5.992], [5.235, 2.03, 20.431], [9.101, 3.915, 20.387], [10.534, 7.269, 18.787], [3.479, 0.395, 22.949], [2.148, 8.35, 19.772], [8.729, 9.487, 22.47], [3.791, 9.64, 19.364], [6.978, 7.082, 24.483], [8.59, 0.448, 20.238], [10.288, 5.792, 20.837], [5.601, 3.713, 19.41], [3.116, 1.238, 17.329], [10.478, 5.643, 22.96], [3.475, 4.269, 24.434], [8.732, 2.978, 24.056], [0.258, 3.026, 20.479], [5.23, 8.23, 24.054], [7.22, 5.83, 20.8], [1.73, 6.759, 22.668], [5.227, 1.514, 22.663], [5.229, 6.761, 22.665], [3.477, 9.519, 24.417], [4.025, 3.118, 16.875], [8.642, 6.931, 19.675], [7.43, 10.115, 17.179], [10.589, 0.332, 20.725], [3.857, 9.754, 17.286], [8.925, 8.941, 19.749], [10.477, 7.081, 24.483], [3.479, 5.642, 22.96], [2.094, 2.628, 18.427], [1.784, 1.798, 20.285], [3.133, 2.728, 13.526], [5.13, 8.295, 19.704], [6.978, 5.645, 22.957], [3.568, 4.114, 18.718], [10.483, 1.828, 24.476], [3.415, 3.014, 20.513], [8.729, 8.233, 24.055], [0.878, 4.046, 15.499], [8.734, 4.237, 22.477], [1.733, 1.513, 22.658], [1.724, 9.484, 22.47], [4.712, 1.071, 18.782], [6.981, 9.525, 24.426], [1.952, 0.251, 18.848], [5.234, 9.486, 22.471], [10.484, 4.271, 24.434], [0.438, 9.303, 19.055], [3.479, 1.825, 24.483], [3.538, 5.826, 20.617], [6.725, 0.522, 20.865], [5.224, 4.235, 22.477], [5.228, 2.978, 24.058], [8.132, 2.35, 19.747], [6.979, 4.272, 24.428], [2.807, 3.56, 15.192], [5.431, 6.398, 19.852], [1.621, 6.416, 20.081], [0.834, 9.174, 17.098], [8.727, 6.762, 22.666], [10.481, 0.394, 22.95], [6.979, 1.831, 24.479], [1.729, 8.228, 24.054], [6.979, 0.396, 22.951], [3.481, 7.079, 24.486], [10.478, 9.523, 24.425], [8.73, 1.513, 22.663], [5.523, 7.02, 14.649], [7.107, 6.86, 18.451], [1.732, 2.977, 24.056], [1.729, 4.233, 22.475], [7.259, 9.283, 14.297], [10.068, 2.277, 14.757], [2.147, 1.495, 15.642], [5.181, 0.204, 14.383], [4.774, 5.712, 18.101], [1.914, 5.337, 18.499], [8.336, 5.552, 15.88], [8.419, 1.894, 16.532], [9.974, 7.834, 15.539], [5.692, 8.953, 16.044], [10.714, 9.147, 15.699], [10.433, 5.77, 16.772], [6.891, 4.69, 17.364], [9.526, 0.42, 18.258], [2.838, 0.507, 13.52], [8.643, 3.639, 13.697], [1.186, 9.557, 14.664], [8.962, 4.986, 18.655], [8.646, 0.468, 16.974], [7.909, 6.833, 13.808], [3.531, 0.5, 20.887], [9.602, 10.385, 15.797]]}, "notes_on_the_results": {"known_limit": "Where our DFT code holds a lanthanide's 4f shell in the core, it uses pslibrary's PAW files with an added f projector. That projector was set by agreement with VASP, so a repeat in VASP isn't wholly independent. "}, "run_times": ["melt and quench of 2 cells with the learned potential PET-MAD, 64 runs (166 atoms): 2,110 to 5,185 s each on 4 vCPUs (AMD EPYC, Intel Xeon).", "r²SCAN relaxation in our DFT code, 127 runs (166 atoms): 153 to 1,042 s each on 16 vCPUs (AMD EPYC, Intel Xeon).", "HSE06 single point in our DFT code, 4 runs (166 atoms): 473 to 722 s each on 16 vCPUs (AMD EPYC)."]}